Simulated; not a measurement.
{"formula": "LaZn2In2", "space_group": "I4/mmm", "property": "relaxed structure and formation energy", "method": {"name": "r²SCAN", "program": "dft", "known_error": "On alloys and other crystals with few anions or none in our tests, it missed measured formation enthalpies by 0.05 eV per atom and volumes by 1.5% on average. Its competing phases and elements may have used one too. Put on one zero, their energies agreed within 0.13 meV per atom in nine of ten, but about one magnetic run in fifty ended in another state."}, "notes": ["A learned potential took the relaxation's first steps, and DFT finished it. No distortion of lower symmetry was looked for, except any that an order of spins or orbitals brings, so the crystal may be unstable against one.", "The hull is built from a list of measured and predicted phases of these elements, in the same method. Most of those were relaxed by a learned potential and then loosely by DFT, which in a few left the potential's cell as it was.", "The states at the Fermi level are averaged over about 0.1 eV.", "The formation energy is relative to double hcp La, hcp Zn and tetragonal In.", "Our list of phases has no other structure of this formula, so none was compared."], "values": {"formation_energy_eV_per_atom": -0.515, "energy_above_hull_meV_per_atom": 0, "cohesive_energy_eV_per_atom": 2.85, "band_gap_eV": 0.0, "states_at_fermi_level_per_eV_per_atom": 0.29, "unenhanced_sommerfeld_coefficient_mJ_per_K2_per_mol_of_atoms": 0.69, "density_g_per_cm3": 7.36, "volume_Å3_per_atom": 22.54, "magnetic_order": "none", "dimensions_of_bonding": 3, "is_polar": false, "nearest_neighbours_Å": {"Zn–Zn": 2.4, "Zn–In": 2.77, "La–Zn": 3.36}, "neighbours": {"La": "8 Zn at 3.36 Å and 8 In at 3.62 Å", "Zn": "1 Zn at 2.40 Å, 4 In at 2.77 Å and 4 La at 3.36 Å", "In": "4 Zn at 2.77 Å, 4 In at 3.14 Å and 4 La at 3.62 Å [distorted cuboctahedron]"}, "lowest_mixture_of_other_formulas": [{"formula": "LaIn3", "space_group": "P6_3/mmc", "share_of_atoms": 0.45, "formation_energy_eV_per_atom": -0.598, "structure_is_by_analogy": true}, {"formula": "LaZn3In", "space_group": "Cmme", "share_of_atoms": 0.312, "formation_energy_eV_per_atom": -0.445, "structure_is_from": "Alexandria"}, {"formula": "La2Zn17", "space_group": "R-3m", "share_of_atoms": 0.237, "formation_energy_eV_per_atom": -0.298, "structure_is_from": "the Materials Project"}], "energy_above_that_mixture_meV_per_atom": -36}, "structure": {"cell": {"a": 4.44, "c": 11.431}, "sites": [["La", "2a", 0, 0, 0], ["Zn", "4e", 0, 0, 0.3952], ["In", "4d", 0, 0.5, 0.25]], "relaxed_in": "r²SCAN", "before_relaxation": {"source": "a calculated one from the Open Quantum Materials Database", "space_group": "I4/mmm", "cell": {"a": 4.473, "c": 11.488}, "sites": [["La", "2a", 0, 0, 0], ["Zn", "4e", 0, 0, 0.3951], ["In", "4d", 0, 0.5, 0.25]]}}, "notes_on_the_results": {"notes": ["The relaxed crystal is itself among the listed phases, one built by analogy with a form of LaZn₂Al₂.", "No lower state came from starting with parallel or opposed spins."]}, "run_times": {"relaxation_and_ground_state": ["The learned potential PET-MAD, first guess at the structure, which DFT may not use (5 atoms): 12 s on 4 vCPUs (AMD EPYC).", "r²SCAN single point, 8 runs: from 6 s (5 atoms, 75 k-points, spin-polarised) to 19 s (10 atoms, 144 k-points, spin-polarised, light settings) on 4 vCPUs (AMD EPYC), summing to 83 s.", "r²SCAN single point (10 atoms, 144 k-points, spin-polarised, light settings): 8 s on 16 vCPUs (AMD EPYC).", "r²SCAN relaxation (5 atoms, 400 k-points, 6 steps): 13 s on 4 vCPUs (AMD EPYC).", "r²SCAN single point with band energies (5 atoms, 400 k-points, bands at 184 k-points): 14 s on 4 vCPUs (AMD EPYC).", "Together these used 10 vCPU-minutes."]}}